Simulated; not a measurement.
{"formula": "Mg2FeV3O11", "space_group": "P-1", "property": "effective masses", "method": {"name": "r²SCAN+U without spin–orbit coupling or phonons, as the bare bands' conductivity masses, averaged over each edge's carriers at 300 K", "program": "The DFT code and BoltzTraP2 26.3.1"}, "notes": ["A carrier's mass is the harmonic mean over directions.", "The distance to the next band is the least at one k-point, among the states within 0.1 eV of the edge.", "The moments are held in their order, which a real crystal may have lost at 300 K. Another order, even of nearly the same energy, can halve or double a heavy mass.", "Values are capped at 50 mₑ. A heavier mass is only rough, and the interpolation's noise can make it far too light.", "These masses can depend strongly on the U, and with the same U two codes differed by a quarter in one of our tests. Real carriers in such a crystal may hop as small polarons, which are left out.", "The remaining notes are on the crystal's structure and ground state.", "In our tests on oxides, the gap in r²SCAN with a U missed measured ones by 0.5 eV on average, and was about as often too wide as too narrow.", "r²SCAN+U can choose the wrong magnetic order, or give one to a crystal that really has none."], "caution": "Some of these results are doubtful; see the notes after them.", "structure": {"cell": {"a": 6.415, "b": 6.788, "c": 10.089, "alpha": 97.62, "beta": 103.17, "gamma": 101.53}, "sites": [["Mg", "2i", 0.1703, 0.3765, 0.3368], ["Mg", "2i", 0.3054, 0.327, 0.9962], ["Fe", "2i", 0.2438, 0.9961, 0.7279], ["V", "2i", 0.2667, 0.8299, 0.0325], ["V", "2i", 0.3016, 0.9265, 0.3747], ["V", "2i", 0.3324, 0.5091, 0.7039], ["O", "2i", 0.0069, 0.7341, 0.0164], ["O", "2i", 0.0961, 0.0566, 0.3327], ["O", "2i", 0.1657, 0.6901, 0.71], ["O", "2i", 0.1894, 0.6842, 0.3468], ["O", "2i", 0.2604, 0.2918, 0.7734], ["O", "2i", 0.2874, 0.019, 0.9319], ["O", "2i", 0.3054, 0.4263, 0.5392], ["O", "2i", 0.37, 0.9963, 0.5648], ["O", "2i", 0.3687, 0.6282, 0.9827], ["O", "2i", 0.3913, 0.3787, 0.2213], ["O", "2i", 0.3996, 0.9413, 0.2085]], "relaxed_in": "r²SCAN+U (U = 2.5 eV on Fe and 1 eV on V)", "starting_structure": "a calculated one from the Open Quantum Materials Database"}, "values": {"electron_mass_mₑ": 16, "electron_masses_by_direction_mₑ": {"along c": 5.3, "at 7° from [1−10]": "over 50", "at 16° from [110]": "over 50"}, "electron_density_of_states_mass_mₑ": 11, "effective_density_of_conduction_states_at_300_K_per_cm3": 9.3e+20, "distance_to_the_next_conduction_band_of_its_spin_eV": 0.09, "hole_mass_mₑ": 18, "hole_masses_by_direction_mₑ": {"at 17° from [1−10]": 9.1, "at 11° from the normal to the ab plane": 22, "at 19° from [110]": "over 50"}, "hole_density_of_states_mass_mₑ": 9.3, "effective_density_of_valence_states_at_300_K_per_cm3": 7.1e+20, "distance_to_the_next_valence_band_of_its_spin_eV": 0.01}, "ground_state": {"method": "r²SCAN+U", "program": "dft", "energy_above_hull_meV_per_atom": 4, "magnetic_order": "antiferromagnetic"}, "notes_on_the_results": {"notes": ["Electrons: 5.35 mₑ along c, 210 at 7° from [1−10] and 1500 at 16° from [110], with a harmonic mean of 15.6. Their density-of-states mass, with all bands and valleys, is 11.1 mₑ. At the edge's own wavevector, the next band of its spin lies 0.16 eV higher. Among the states within 0.1 eV of the edge, that vertical distance falls to about 0.09 eV.", "Holes: 9.12 mₑ at 17° from [1−10], 21.7 at 11° from the normal to the ab plane and 66 at 19° from [110], with a harmonic mean of 17.6. Their density-of-states mass, with all bands and valleys, is 9.27 mₑ. At the edge's own wavevector, the next band of its spin lies 0.12 eV lower. Among the states within 0.1 eV of the edge, that vertical distance falls to about 0.01 eV.", "The magnetic cell is twice as large as the crystal's primitive cell. That folds the bands, so the next band can be the same one, brought from another wavevector."], "on_the_method": {"known_error": "We have no test on magnets or on bands as narrow as its electrons' and holes', whose masses depend strongly on the functional and the U, and whose real carriers often hop as small polarons."}}, "run_times": {"this_property": ["r²SCAN+U single point with band energies, 7 runs (68 atoms, 60 k-points, spin-polarised): from 93 s (bands at 37 k-points) to 5.2 min (bands at 160 k-points) on 16 vCPUs (AMD EPYC), summing to 30 min.", "BoltzTraP2, band interpolation and Boltzmann transport (68 atoms, 36 bands, 237 irreducible k-points): 5 s on 4 vCPUs (Intel Xeon).", "Together these used 8.1 vCPU-hours."]}}